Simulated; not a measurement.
{"film": "amorphous In–Ga oxide (In:Ga = 3:1)", "defect": "one added H", "series": "Added H atoms in amorphous In–Ga oxide (In:Ga = 3:1), from site to site", "method": "Plane-wave PAW DFT in our DFT code, at the one k-point (¼, ¼, ¼) and at the film's own fixed lattice. r²SCAN found the structures, with the middle of a smooth cutoff at 330 eV in the searches and then at 540 eV. HSE06, DD-PBE0 and HISS are single points at those structures, at 510 eV. DD-PBE0 has 1/ε∞ = 0.255 of exact exchange, by the film's calculated ε∞, and HISS is a double range-separated hybrid. An even number of electrons was relaxed without spin, and then tested for a lower magnetic state in r²SCAN, but in the hybrids only at saddles with a narrow gap. \"HSE06, relaxed\" is no single point, but has each structure converged again in HSE06. At each charge DFT relaxed starting structures about the site, and for a full shell that stayed there a learned potential proposed more. The lowest form at the site was taken, which needn't be the lowest in the cell. Where hops were searched, it then settled, step by step, into any lower minimum that it reaches with its electrons kept, either over less than 0.2 eV or, if that minimum is no hop away, by a way no higher than its lowest hop. Values are for the settled form unless they say otherwise. H was searched throughout one sphere, of radius 3.5 Å about an O, so its forms lie at different places. At +1 it's a hydroxyl. At −1 it was searched as H⁻ on metal, and separately as a hydroxyl beside two electrons that metals trap within 4.2 Å of the H, and a level takes the lower of those in each method unless it says otherwise. That second search mostly began by drawing two metals together as the O between them made way. It had no learned potential, hops or settling, so how fast its form arises is unknown, and charge 0 wasn't started from it. A formation energy has the Fermi level at the conduction edge, counts O from ½O₂ and H from ½H₂ at rest, and has Kumagai and Oba's correction for a charge's images. A level (q/q′) is the Fermi level at which those charges tie. Levels are counted from the same method's conduction edge in the perfect cell, with its atoms at rest, so a negative one is in the gap and a positive one in the band. That edge is at Γ, from a 2×2×2 mesh. Electrons that spread over more than a quarter of the atoms are the band's, and give no value. Atoms' shares and charges, lengths and harmonic wavenumbers are r²SCAN's. A free energy adds the ideal gas and three modes for each atom that comes or goes, and no other change in the film's vibrations or edges. To see whether the glass itself had relaxed, each full shell's form was undone, with any missing O put back in the best of up to 25 holes. A form one hop away wasn't, and may include such a gain. It's the end of one of the lowest few hops, and others may end lower. In, Ga and Zn count as bonded to O within 2.65, 2.35 and 2.5 Å, and to H within 2.45, 2.2 and 2.25. A bond to O is broken or made if it passes that by 0.15 Å on both sides. Coordinates are in Å from the O, the vacant site, the H or the middle of two H.", "film's_making": "The film is modelled by 8 cubic, periodic and stoichiometric cells of 180 atoms, with no surface and no hydrogen of their own. A learned potential cooled each from a melt, at 10 K/ps from 1,900 to 700 K, at no pressure. r²SCAN relaxed the cells to zero pressure, though a cube keeps a shear stress of about 1 GPa, and aged them: it put a vacancy (neutral, and +2) or a proton at each O, or a hydride beside each metal atom, relaxed, undid that and relaxed again, and kept any form that was over 0.04 eV lower with no O–O or metal–metal bond. A wider search can still find lower ones. A sputtered or ALD film isn't made so, and its structure may differ.", "known_errors": "At 34 sites r²SCAN's search was repeated with twice the effort and another seed. Of their 60 forms, 49 kept their energy within 0.05 eV. Seven came out lower, by up to 0.4 eV (about 30% of r²SCAN's gap), and four higher, by up to 0.75. Forms in five compositions were relaxed again in cells eight times as large, in r²SCAN at the lower cutoff and with no new search. Some bare vacancies then gave their electrons to the band, and fell by 0.4 to 1.5 eV (30% of r²SCAN's gap or more), so the small cell can hold forms that a film wouldn't. They were all three neutral ones whose filled level lay within 0.3 eV of the conduction edge, three of 13 from there to 0.7, and seven of nine at +1 within 0.6, but none of 13 deeper forms. With electrons kept at the defect, 39 levels moved by 0.05 eV (root mean square; 4% of that gap), and 81 formation energies by 0.06, but 20 others, in which more than five atoms move over 0.5 Å, by 0.18 (15%). At the same structures, 16 r²SCAN levels differed in VASP by 0.04 eV, and 40 formation energies by 0.07 (root mean squares; 3 and 5% of the gap). From each method's conduction edge, 29 levels lay on average 0.57 eV higher in r²SCAN than in the RPA with G₀W₀'s edge, and 0.40 higher in HSE06 (19 and 14% of G₀W₀'s gap). DD-PBE0's and HISS's differed from the RPA's by 2 and 5% of it (root mean squares), though their gaps are 17% wider. Those tests were made before the hydroxyl was searched at −1. With about twice the starts its energy stayed within 0.05 eV at 17 of 24 sites, fell at six, by up to 0.3 eV (about 25% of r²SCAN's gap), and rose at one, by 0.4. A site then also starts from the whole cell's other minima, which lowered about one in eight, by a median of 0.3 eV and up to 1.2. Others may be missed by as much. In cells eight times as large, 20 forms with two electrons trapped beside one H were relaxed again too. Five of the nine whose filled level lay over r²SCAN's conduction edge or within 0.3 eV of it gave them to the band, but none of 11 deeper ones. With their electrons kept, their levels moved by 0.05 eV (root mean square; 3% of r²SCAN's gap). With the hydroxyl, 13 r²SCAN levels differed in VASP by 0.02 eV (2% of the gap), and 11 lay on average 0.57 eV over the RPA's, HSE06's 0.36 over, DD-PBE0's 0.04 under and HISS's 0.06 over (19, 12, 1 and 2% of G₀W₀'s gap). The correction for images puts its whole charge at the H, which by a model of two point charges lowers its level by about 0.02 eV.", "lab_check": "We found no measured thermodynamic level or formation energy of this defect in an amorphous film, so those and their trends with composition are unchecked. r²SCAN and HSE06 make H a shallow donor in crystalline ZnO, In₂O₃ and β-Ga₂O₃, as H or muonium is observed to be, while DD-PBE0 and HISS put its (+1/−1) level 0.3 eV under β-Ga₂O₃'s conduction edge. In dense amorphous InGaZnO₄ each method makes the lowest H⁺ stabler than the lowest H⁻ up to the conduction edge, in all eight cells, and in HSE06 no neutral atom was stable at any of 58 sites, as measured carriers and muons imply. A hydroxyl beside two trapped electrons, which was searched after that check, is stabler than the cell's lowest H⁺ at the edge in one of them in DD-PBE0 and HISS, and in none in r²SCAN or HSE06. With no bar set, H⁻'s filled level there (at the 50 or so sites where it stood out from the valence band) was on average 27% shallower in HSE06 than a measured state that grows with H but may be OH's, and 3 to 6% deeper in HISS and DD-PBE0. Five of hydrogen's harmonic wavenumbers in crystalline ZnO and In₂O₃ were 5.3% from measured ones in r²SCAN (root mean square, with the stretches' anharmonicity taken out), which just misses our bar of 5%. HSE06's gap of amorphous InGaZnO₄ is 21% under measured ones, and DD-PBE0's and HISS's are 8 to 9% over.", "cell": {"atoms": "In54 Ga18 O108", "side_Å": 13.26, "film's_density_g/cm³": 6.51}, "site": "cell 4, site 89, an O that was chosen at random, apart from its cell's others", "cell's_gap_eV": {"r²SCAN": 1.29, "HSE06": 2.25, "DD-PBE0": 2.99, "HISS": 3.19, "HSE06, relaxed": 2.3}, "calculated_static_permittivity_in_the_correction": 15.0, "charges": [{"charge": "+1", "starting_structures": "55, of which 13 went to another place or bonding", "hydrogen_is": "a hydroxyl", "hydrogen": [{"nearest_O_Å": 0.994, "next_O_Å": 1.72, "between_those_O_Å": 2.7, "nearest_O's_metals": "In at 2.12 Å (6 O), In at 2.38 Å (6 O), In at 2.51 Å (6 O)", "Bader_charge_e": 0.6}], "from_the_chosen_site_Å": 3.4, "film's_change": {"furthest_move": "O by 1.30 Å", "move_over_0.5_Å": "10 O and 5 In", "bonds_broken": "9 In–O", "bonds_made": "6 In–O and 1 Ga–O"}, "atoms_within_3.5_Å_xyz": "H 0.00 0.00 0.00; O -0.18 -0.60 -0.77; O 0.34 0.70 1.53; In -1.02 0.49 -2.38; O -2.28 -0.53 1.25; In 2.28 -0.18 1.41; In -0.50 -0.94 2.50; In -1.94 -2.09 -0.16; O 2.43 -1.66 -0.04; O 2.03 0.96 -1.98; In 1.90 -1.12 -2.07; O -1.02 2.86 0.18; O -0.33 -2.82 1.26; In -2.57 1.61 0.81; O -2.62 1.45 -1.35; O 2.73 1.78 0.81; In 0.70 3.01 1.33", "H's_wavenumbers_cm⁻¹": [3123, 1093, 1022], "formation_energy_eV": {"r²SCAN": -1.42, "HSE06": -1.34, "DD-PBE0": -1.02, "HISS": -1.04, "HSE06, relaxed": -1.28}, "of_which_the_images'_correction_in_r²SCAN_eV": 0.11}, {"charge": "0", "searched_without": "any start from the hydroxyl beside trapped electrons, which with one electron may be a form too, and the lowest", "starting_structures": "2, of which 2 gave electrons to the conduction band", "no_form": "r²SCAN found none here, and the hybrids weren't tried."}, {"charge": "−1", "searched_as": "H⁻ on metal", "starting_structures": "45, of which 7 went to another place or bonding and 18 gave electrons to the conduction band", "hydrogen_is": "H on metal", "hydrogen": [{"nearest_O_Å": 2.267, "its_metals": "Ga at 1.68 Å (4 O), In at 1.74 Å (5 O)", "Bader_charge_e": -0.44}], "from_the_chosen_site_Å": 2.84, "film's_change": {"furthest_move": "O by 1.38 Å", "move_over_0.5_Å": "1 O", "bonds_broken": "1 In–O", "bonds_made": "1 In–O"}, "atoms_within_3.5_Å_xyz": "H 0.00 0.00 0.00; Ga 1.24 -0.43 -1.05; In -1.61 0.32 0.58; O 1.26 -1.86 0.25; O -0.50 2.26 0.58; O -0.14 -0.99 -2.26; O 1.60 1.42 -1.26; Ga -0.17 -2.18 1.43; O -0.40 -0.23 2.59; In 0.84 1.56 2.26; O -2.01 -1.75 1.08; O 2.60 0.92 1.30; O -2.91 -0.07 -1.04; In 0.16 3.03 -1.51; O -1.77 2.14 -2.01; In -1.71 0.11 -3.02", "H's_wavenumbers_cm⁻¹": [2102, 745, 622], "highest_filled_Kohn–Sham_level_with_over_8%_on_H,_where_near_or_over_the_valence_edge_eV": {"r²SCAN": -0.89, "HSE06": -1.71, "DD-PBE0": -2.44, "HISS": -2.53, "HSE06, relaxed": -1.75}, "formation_energy_eV": {"r²SCAN": 1.73, "HSE06": 1.66, "DD-PBE0": 1.34, "HISS": 1.36, "HSE06, relaxed": 1.62}, "of_which_the_images'_correction_in_r²SCAN_eV": 0.1, "to_add_for_a_free_energy_eV": {"for its H, against 0.05 bar of H₂": {"100 °C": 0.33, "250 °C": 0.45}}}, {"charge": "−1", "searched_as": "a hydroxyl beside two trapped electrons", "starting_structures": "98, of which 70 gave electrons to the conduction band, 14 went to another place or bonding and 1 trapped their charge elsewhere in the film", "hydrogen_is": "a hydroxyl", "hydrogen": [{"nearest_O_Å": 1.058, "next_O_Å": 1.32, "between_those_O_Å": 2.37, "nearest_O's_metals": "In at 2.08 Å (6 O), In at 2.17 Å (6 O), In at 2.18 Å (6 O)", "Bader_charge_e": 0.63}], "trapped_electrons": {"of_the_highest_filled_level": "In with 3 O has 18% (and gains 0.62 e), Ga with 3 O has 18% (and gains 0.56 e)", "closest_of_those_metals": "In–Ga at 2.50 Å, against 3.41 in the perfect film"}, "from_the_chosen_site_Å": 3.01, "film's_change": {"furthest_move": "Ga by 1.12 Å", "move_over_0.5_Å": "1 Ga and 2 O", "bonds_broken": "2 In–O and 1 Ga–O", "bonds_made": "1 In–O"}, "atoms_within_3.5_Å_xyz": "H 0.00 0.00 0.00; O -0.74 0.76 -0.06; O 0.79 -1.03 0.23; Ga -0.30 -2.42 -0.30; Ga 2.45 -0.12 0.24; In -2.05 -0.23 1.36; O -1.94 -1.58 -0.30; In 0.29 2.54 -0.40; In -2.04 0.45 -1.77; O 2.20 1.55 -0.61; O 1.15 2.21 1.74; In 0.91 -1.66 2.59; O 2.50 -0.38 2.07; O -1.08 2.40 -2.10; O -1.06 -1.13 3.10; O -1.21 -0.97 -3.11", "H's_wavenumbers_cm⁻¹": [2022, 1389, 1158], "trapped_electrons'_Kohn–Sham_level_eV": {"r²SCAN": -0.47, "HSE06": -1.1, "DD-PBE0": -1.8, "HISS": -1.72, "HSE06, relaxed": -1.19}, "formation_energy_eV": {"r²SCAN": 2.07, "HSE06": 1.76, "DD-PBE0": 1.44, "HISS": 1.37, "HSE06, relaxed": 1.69}, "of_which_the_images'_correction_in_r²SCAN_eV": 0.06, "to_add_for_a_free_energy_eV": {"for its H, against 0.05 bar of H₂": {"100 °C": 0.4}}, "relaxed_at_+1,_in_r²SCAN_at_the_lower_cutoff": {"over_the_form_given_at_+1_eV": 1.2, "film's_furthest_atom_from_its_first_place_Å": 0.48}}], "level_(+1/−1)_from_the_conduction_edge_eV": {"r²SCAN": 1.58, "HSE06": 1.5, "DD-PBE0": 1.18, "HISS": 1.2, "HSE06, relaxed": 1.45}, "that_level_with_each_form_at_−1_eV": {"searched as H⁻ on metal": {"r²SCAN": 1.58, "HSE06": 1.5, "DD-PBE0": 1.18, "HISS": 1.2, "HSE06, relaxed": 1.45}, "searched as a hydroxyl beside two trapped electrons": {"r²SCAN": 1.74, "HSE06": 1.55, "DD-PBE0": 1.23, "HISS": 1.21, "HSE06, relaxed": 1.48}}, "stable_charge_at_the_conduction_edge,_before_any_hop": {"r²SCAN": "+1", "HSE06": "+1", "DD-PBE0": "+1", "HISS": "+1", "HSE06, relaxed": "+1"}, "those_methods_agree_on_it": true, "notes": ["At charge +1, the film doesn't go back once the defect is undone, but in r²SCAN stays 0.24 eV over where it began.", "In the first form at −1, the film doesn't go back once the defect is undone, but in r²SCAN stays 0.25 eV over where it began."], "note_on_the_runs": "A run of rough relaxations has up to four, with the time of all and the steps of the longest.", "run_times": ["rough r²SCAN relaxations of a search, in our DFT code, 29 runs (180 to 181 atoms): 56 to 653 s each on 8 vCPUs (AMD EPYC).", "relaxations with a learned potential, and not DFT, 2 runs (181 atoms): 9 to 10 s each on one shared H100.", "rough r²SCAN relaxations of a search, in our DFT code, 30 runs (180 to 181 atoms): 133 to 3,722 s each on 4 vCPUs (AMD EPYC, AMD EPYC 9755, Intel Xeon).", "r²SCAN relaxation and single point, in our DFT code, 5 runs (180 to 181 atoms): 179 to 399 s each on 8 vCPUs (AMD EPYC, AMD EPYC 9755).", "single points in HSE06, DD-PBE0, HISS, with the search for lower states, in our DFT code, 2 runs (181 atoms): 49 to 68 s each on one H100.", "HSE06 relaxation and single point, in our DFT code, 2 runs (181 atoms): 32 s each on one H100.", "r²SCAN force constants by finite differences, in our DFT code, 3 runs (181 atoms): 166 to 637 s each on 8 vCPUs (AMD EPYC, AMD EPYC 9755).", "single points in HSE06, DD-PBE0, HISS, with the search for lower states, in our DFT code, 2 runs (180 to 181 atoms): 39 to 41 s each on one H200.", "HSE06 relaxation and single point, in our DFT code, 2 runs (180 to 181 atoms): 24 to 34 s each on one H200.", "the molecule H₂ in each method, in our DFT code (2 atoms): 44 s on one H200.", "rough r²SCAN relaxations of a search, in our DFT code (180 atoms): 8 s on one H200.", "r²SCAN relaxation and single point, in our DFT code (180 atoms): 12 s on one H200.", "single points in r²SCAN, HSE06, DD-PBE0, HISS, with the search for lower states, in our DFT code (180 atoms): 150 s on one H200.", "single points in HSE06, with the search for lower states, in our DFT code (180 atoms): 41 s on one H200."]}